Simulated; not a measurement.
{"formula": "LiRh2Ga", "space_group": "Fm-3m", "property": "relaxed structure and formation energy", "method": {"name": "r²SCAN", "program": "dft", "known_error": "On alloys and other crystals with few anions or none in our tests, it missed measured formation enthalpies by 0.05 eV per atom and volumes by 1.5% on average. Its competing phases and elements may have used any of our builds. Put on one zero, their energies agreed within 0.13 meV per atom in nine of ten, but about one magnetic run in fifty ended in another state."}, "notes": ["A learned potential took the relaxation's first steps, and DFT finished it. No distortion of lower symmetry was looked for, except any that an order of spins or orbitals brings, so the crystal may be unstable against one.", "The hull is built from a list of measured and predicted phases of these elements, in the same method. Most of those were relaxed by a learned potential and then loosely by DFT, which in a few left the potential's cell as it was.", "In our tests the cohesive energies of 22 transition metals missed by 0.4 eV per atom on average, and a compound carries its elements' errors in proportion.", "The states at the Fermi level are averaged over about 0.1 eV.", "The formation energy is relative to bcc Li, fcc Rh and α-Ga.", "Our list of phases has no other structure of this formula, so none was compared.", "The relaxed crystal is itself among the listed phases, one from the Materials Project."], "values": {"formation_energy_eV_per_atom": -0.552, "energy_above_hull_meV_per_atom": 9, "cohesive_energy_eV_per_atom": 4.38, "band_gap_eV": 0.0, "states_at_fermi_level_per_eV_per_atom": 0.52, "unenhanced_sommerfeld_coefficient_mJ_per_K2_per_mol_of_atoms": 1.22, "density_g_per_cm3": 9.18, "volume_Å3_per_atom": 12.78, "magnetic_order": "none", "dimensions_of_bonding": 3, "is_polar": false, "nearest_neighbours_Å": {"Li–Rh": 2.55, "Rh–Ga": 2.55}, "neighbours": {"Li": "8 Rh at 2.55 Å and 6 Ga at 2.95 Å", "Rh": "4 Ga at 2.55 Å, 4 Li at 2.55 Å and 6 Rh at 2.95 Å", "Ga": "8 Rh at 2.55 Å and 6 Li at 2.95 Å"}, "lowest_mixture_of_other_formulas": [{"formula": "LiRh3Ga2", "space_group": "P-3m1", "share_of_atoms": 0.75, "formation_energy_eV_per_atom": -0.69, "structure_is_by_analogy": true}, {"formula": "LiRh", "space_group": "P-6m2", "share_of_atoms": 0.25, "formation_energy_eV_per_atom": -0.173, "structure_is_from": "the Materials Project"}], "energy_above_that_mixture_meV_per_atom": 9}, "structure": {"cell": {"a": 5.891}, "sites": [["Li", "4a", 0, 0, 0], ["Rh", "8c", 0.25, 0.25, 0.25], ["Ga", "4b", 0.5, 0.5, 0.5]], "relaxed_in": "r²SCAN", "before_relaxation": {"source": "a calculated one from the Alexandria database", "space_group": "Fm-3m", "cell": {"a": 5.952}, "sites": [["Li", "4a", 0, 0, 0], ["Rh", "8c", 0.25, 0.25, 0.25], ["Ga", "4b", 0.5, 0.5, 0.5]]}}, "notes_on_the_results": {"notes": ["No lower state came from starting with parallel spins."]}, "run_times": {"relaxation_and_ground_state": ["The learned potential PET-MAD, first guess at the structure, which DFT may not use (4 atoms): 12 s on 4 vCPUs (AMD EPYC).", "r²SCAN single point, 4 runs (4 atoms): from 5 s (6×6×6 k-mesh, spin-polarised) to 7 s (9×9×9 k-mesh, spin-polarised, light settings) on 4 vCPUs (Intel Xeon), summing to 25 s.", "r²SCAN relaxation, 2 runs (4 atoms, 4 steps): 7 s (9×9×9 k-mesh) and 15 s (16×16×16 k-mesh) on 4 vCPUs (Intel Xeon).", "r²SCAN single point with band energies (4 atoms, 1,024 k-points, bands at 145 k-points): 7 s on 4 vCPUs (Intel Xeon).", "Together these used 4.4 vCPU-minutes."]}}